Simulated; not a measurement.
{"series": "Al(CH3CH(CH3)O)Cl* → Al(CH3CH(CH3)O)* + Cl*, on the clean faces of conductors", "what_changes": "the face", "about": "These values are gathered from the members' own records, and the series may have further members that aren't given here. A pair of members is compared in the methods that have both. The methods disagree on it if two put it in opposite orders, each by more than any stated margin, and it's otherwise too close to tell if one is within that margin. Signs are counted likewise. A percentage is null where the mean size is within the margin. Agreement between methods doesn't show that they're right.", "quantities": [{"quantity": "the reaction's energy, in eV", "methods_and_checks": ["Plane-wave PAW DFT. rev-vdW-DF2 made the structures and vibrations, from starts that learned potentials proposed, and r²SCAN+rVV10, optB88-vdW and RPBE are single points on those structures. optB88-vdW is close kin to rev-vdW-DF2, so their agreement shows little, and RPBE has no dispersion, so it binds large fragments too weakly. A star marks what is adsorbed. Each fragment is alone in its cell on a clean face, where a film that grows is crowded and rough. Energies are electronic, with no zero-point energy unless they say so. Against 9 binding energies of H, O and small molecules on Ru, Rh and Ir, derived from measurements, the mean absolute error was 0.33 eV (29% of the mean size) in rev-vdW-DF2, 0.49 (43%) in r²SCAN+rVV10, 0.33 (29%) in optB88-vdW and 0.29 (25%) in RPBE. In rev-vdW-DF2, all of them were too strong. RPBE's error is mostly that of NH₃ and two alkanes, which it binds too weakly or not at all. In rev-vdW-DF2, 7 differences between them of over 0.2 eV (0.61 on average) were 25% off, and 100% had the right sign. So rev-vdW-DF2 missed our pass mark (0.2 eV and 25%, with differences under 50% off and 85% right in sign). Trends between faces are barely tested. No measured case had a halogen, a precursor or a large ligand, or was on Mo or a compound. In all 26 whole reactions that were checked against tabulated enthalpies (of metal halides, carbonyls and RuO₄), all four methods put the way from the gaseous precursor to the film too far uphill, by a mean 1.6 to 1.9 eV a molecule (47% to 57% of the mean size). Their spread doesn't show this error, and how it's shared among the steps is unknown."], "members": [{"member": "Al₃Ti(110)", "rev-vdW-DF2": 0.91, "r²SCAN+rVV10": 0.97, "optB88-vdW": 0.94, "RPBE": 0.74}, {"member": "γ-TiAl(110)", "rev-vdW-DF2": 0.83, "r²SCAN+rVV10": 0.91, "optB88-vdW": 0.86, "RPBE": 0.65}], "agreement": {"margin": 0.05, "all methods but RPBE": {"on_each_member's_sign": {"agree": 2, "disagree": 0}, "on_each_pair's_order": {"agree": 1, "disagree": 0}}, "all methods": {"on_each_member's_sign": {"agree": 2, "disagree": 0}, "on_each_pair's_order": {"agree": 1, "disagree": 0}}, "r²SCAN+rVV10 against rev-vdW-DF2": {"on_each_member's_sign": {"agree": 2, "disagree": 0}, "on_each_pair's_order": {"agree": 1, "disagree": 0}, "mean_difference": 0.07, "mean_absolute_difference_as_percent_of_the_mean_size": 8.0, "mean_absolute_difference_in_changes_between_members_as_percent_of_their_mean_size": 25.0}, "optB88-vdW against rev-vdW-DF2": {"on_each_member's_sign": {"agree": 2, "disagree": 0}, "on_each_pair's_order": {"agree": 1, "disagree": 0}, "mean_difference": 0.03, "mean_absolute_difference_as_percent_of_the_mean_size": 3.4, "mean_absolute_difference_in_changes_between_members_as_percent_of_their_mean_size": 0.0}, "RPBE against rev-vdW-DF2": {"on_each_member's_sign": {"agree": 2, "disagree": 0}, "on_each_pair's_order": {"agree": 1, "disagree": 0}, "mean_difference": -0.175, "mean_absolute_difference_as_percent_of_the_mean_size": 20.1, "mean_absolute_difference_in_changes_between_members_as_percent_of_their_mean_size": 12.5}}}, {"quantity": "the barrier, as the rise from the reactants to the highest of them, the top and the products, in eV", "methods_and_checks": ["Plane-wave PAW DFT. rev-vdW-DF2 made the structures and vibrations, from starts that learned potentials proposed, and r²SCAN+rVV10, optB88-vdW and RPBE are single points on those structures. optB88-vdW is close kin to rev-vdW-DF2, so their agreement shows little, and RPBE has no dispersion, so it binds large fragments too weakly. A star marks what is adsorbed. Each fragment is alone in its cell on a clean face, where a film that grows is crowded and rough. Energies are electronic, with no zero-point energy unless they say so. Against 15 barriers of small molecules on Ru, Rh, Ir and NiAl, derived from measurements (three are those of functionals that match molecular beams, one of them RPBE), the mean absolute error was 0.41 eV (46% of the mean size) in rev-vdW-DF2, 0.50 (55%) in r²SCAN+rVV10, 0.35 (39%) in optB88-vdW and 0.16 (18%) in RPBE. On average rev-vdW-DF2 put the 7 from the gas 0.56 eV (77%) too low, the 5 splittings on the surface 0.29 eV (31%) too low and the 3 recombinations 0.28 eV (22%) too high. In rev-vdW-DF2, 29 differences between them of over 0.2 eV (0.87 on average) were 58% off, and 86% had the right sign. So rev-vdW-DF2 missed our pass mark (0.2 eV and 25%, with differences under 50% off and 85% right in sign). RPBE met it. Trends between faces are barely tested. No measured case had a halogen, a precursor or a large ligand, or was on Mo or a silicide. In all 26 whole reactions that were checked against tabulated enthalpies (of metal halides, carbonyls and RuO₄), all four methods put the way from the gaseous precursor to the film too far uphill, by a mean 1.6 to 1.9 eV a molecule (47% to 57% of the mean size). Their spread doesn't show this error, and how it's shared among the steps is unknown."], "members": [{"member": "Al₃Ti(110)", "rev-vdW-DF2": 0.91, "r²SCAN+rVV10": 1.01, "optB88-vdW": 0.94, "RPBE": 0.95}, {"member": "γ-TiAl(110)", "rev-vdW-DF2": 0.85, "r²SCAN+rVV10": 0.94, "optB88-vdW": 0.87, "RPBE": 0.67}], "agreement": {"margin": 0.05, "all methods but RPBE": {"on_each_member's_sign": {"agree": 2, "disagree": 0}, "on_each_pair's_order": {"agree": 1, "disagree": 0}}, "all methods": {"on_each_member's_sign": {"agree": 2, "disagree": 0}, "on_each_pair's_order": {"agree": 1, "disagree": 0}}, "r²SCAN+rVV10 against rev-vdW-DF2": {"on_each_member's_sign": {"agree": 2, "disagree": 0}, "on_each_pair's_order": {"agree": 1, "disagree": 0}, "mean_difference": 0.095, "mean_absolute_difference_as_percent_of_the_mean_size": 10.8, "mean_absolute_difference_in_changes_between_members_as_percent_of_their_mean_size": 16.7}, "optB88-vdW against rev-vdW-DF2": {"on_each_member's_sign": {"agree": 2, "disagree": 0}, "on_each_pair's_order": {"agree": 1, "disagree": 0}, "mean_difference": 0.025, "mean_absolute_difference_as_percent_of_the_mean_size": 2.8, "mean_absolute_difference_in_changes_between_members_as_percent_of_their_mean_size": 16.7}, "RPBE against rev-vdW-DF2": {"on_each_member's_sign": {"agree": 2, "disagree": 0}, "on_each_pair's_order": {"agree": 1, "disagree": 0}, "mean_difference": -0.07, "mean_absolute_difference_as_percent_of_the_mean_size": 12.5, "mean_absolute_difference_in_changes_between_members_as_percent_of_their_mean_size": 366.7}}}]}